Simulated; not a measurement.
{"formula": "Sb3Se4", "space_group": "R-3m", "property": "surface energy and work function", "of": {"face": "(1 0 -1 1)", "termination": "Sb, with Se at 0.50 Å, Se at 1.07 Å, Sb at 1.55 Å and Se at 2.02 Å beneath it as cut"}, "method": {"name": "r²SCAN+rVV10 on a slab", "program": "dft", "known_error": "In our r²SCAN tests, work functions were 0.2 eV too low on average and up to 0.7 (37 faces of 16 crystals), and five elements' mean surface energies within 21% of measurement; compounds' are untested."}, "notes": ["The surface stress is rough: in our test on one face of a metal, it went from 0.8 to 1.9 N/m with the mesh and the thickness.", "Layers, chains or molecules can stay where the learned potential left them, with forces under the limit, so the outer atoms' moves are unsure.", "The cut breaks 15.3 Sb–Se (2.79 to 3.07 Å) bonds per nm², for the two new faces together.", "The slab is bare and stoichiometric. A learned potential (PET-OMat) chose its cut and starting positions, from which r²SCAN+rVV10 relaxed it. A reconstruction may have been missed, and no other thickness was tried.", "The values leave out spin–orbit coupling."], "structure": {"cell": {"a": 4.199, "c": 37.201}, "sites": [["Sb", "3a", 0, 0, 0], ["Sb", "6c", 0, 0, 0.4272], ["Se", "6c", 0, 0, 0.1311], ["Se", "6c", 0, 0, 0.2902]], "relaxed_in": "r²SCAN+rVV10", "starting_structure": "a guess, made by putting other elements into another crystal's structure, and relaxing or resizing it with learned potentials", "slab": {"atoms": 28, "thickness_A": 14.5, "surface_cell": {"a": 4.2, "b": 12.63, "gamma": 99.6}}}, "values": {"surface_energy_J_per_m2": 0.28, "work_function_eV": 4.33, "tensile_surface_stress_averaged_over_directions_N_per_m": 1.0, "outer_atoms_move_out_from_slab_middle_A": {"Sb": -0.25}}, "ground_state": {"method": "r²SCAN+rVV10", "program": "dft", "energy_above_hull_meV_per_atom": 103, "magnetic_order": "none"}, "notes_on_the_results": {"notes": ["Another cut of this face gives 0.3 J/m²."]}, "run_times": {"this_property": ["The learned potential PET-OMat, first guess at the structure, which DFT may not use (7 atoms): 10 s on 4 vCPUs (Intel Xeon).", "The learned potential PET-OMat, screening and relaxations of candidate slabs, 3 runs (at most 112 atoms): from 61 s (1 face) to 3.4 min (15 faces) on 16 vCPUs (AMD EPYC), summing to 5.5 min.", "r²SCAN+rVV10 relaxation in a fixed cell, 4 runs (cell with vacuum): from 7 s (7 atoms, 81 k-points, 6 steps) to 1.7 min (28 atoms, 27 k-points, 10 steps) on 16 vCPUs (AMD EPYC), summing to 4.5 min.", "r²SCAN+rVV10 single point (7 atoms, 169 k-points, cell with vacuum): 8 s on 4 vCPUs (AMD EPYC).", "r²SCAN+rVV10 single point, 6 runs: from 16 s (7 atoms, 1,014 k-points) to 52 s (28 atoms, 65 k-points, cell with vacuum) on 16 vCPUs (AMD EPYC), summing to 3.2 min.", "Together these used 3.6 vCPU-hours.", "These runs were for 4 cuts of its faces together."]}}